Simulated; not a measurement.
{"material": "amorphous La₀.₆Al₀.₄O₁.₅ on GaN", "family": "amorphous insulators on GaN and silicon carbide", "design": {"channel": "GaN", "host": "La", "guest": "Al", "share": 0.4, "nitrogen": 0}, "what": "one periodic stack of amorphous La₀.₆Al₀.₄O₁.₅ and GaN(0001), with two interfaces", "formula": "Al17Ga120La25H18N120O72", "method": "Quenched from the melt with the learned potential PET-MAD, and partly relaxed in r²SCAN with the channel's inner planes held. The barriers use this stack's line-up, HSE06 edges for the channel, and dielectric-dependent PBE0 edges for the vibrating glass. The channel is two mirrored halves, whose backs are capped with hydrogen and face each other across a gap.", "check_against_measurements": {"summary": "Barriers for holes were compared with 18 photoemission values from three groups, mostly of simple oxides on GaN. A change of insulator within one group's values was 0.63 eV off, against 1.03 eV for predicting no change, but among the metal oxides alone it was hardly better than predicting no change. Barriers for electrons failed the same check (1.6 eV off, no better than no change), and oxynitrides, the interface's own dipole and the other properties are unchecked.", "properties": {"barrier for holes": {"bar": "missed, with an error in a change of 0.63 eV, where 0.5 was allowed and predicting no change gives 1.03", "least_change_taken_as_resolved": "0.65 eV"}}, "failed": {"barrier for electrons": "an error in a change of 1.63 eV, against a bar of 0.50 and 1.60 for predicting no change"}}, "known_limit": "Against 12 measured cases on GaN and SiC, ten of this method's conduction edges were within about 0.8 eV, as often high as low. MgO's was about 3 eV too low, and that of an oxide of Al and Ti 1.5 eV too high. So a change in the barrier for electrons between insulators was no better than predicting none.", "caveats": ["By our own rule, a cell is partly crystallised if its cations' strongest Bragg peak is over half a perfect crystal's. Glassy ones have 0.15 to 0.4 of it, and some lie between.", "The hybrid's gaps of these glasses can miss those of real films by about 2 eV either way. Silica's is 9.9 eV against a measured 8.9 (Afanas'ev and Stesmans, 2000), and MgO's barriers on GaN are 2.3 eV for holes and 0.1 for electrons, against a measured 1.2 and 2.8 (Supardan and colleagues, 2019)."], "against_photoemission": "This very pair wasn't compared. In the check's La₂O₃ on GaN, the barrier for holes is 0.97 eV below one group's measured value. This design may miss by another amount.", "quench_ps": 13.8, "partly_crystallised": false, "strongest_bragg_peak_of_the_cations": 0.212, "barriers_ev": {"electrons": 2.257, "holes": 0.556}, "r2scan_gap_at_one_k_point_ev": 1.969, "largest_force_left_ev_angstrom": 0.12, "structure_from_learned_potential": {"lattice_angstrom": [[9.567, 5.524, 0.0], [-9.567, 5.524, 0.0], [0.0, 0.0, 47.294]], "sites_fractional": [["Ga", 0.9999, 0.511, 0.5941], ["Ga", 0.1736, 0.8333, 0.5942], ["Ga", 0.0039, 0.9954, 0.5941], ["Ga", 0.1688, 0.3297, 0.5932], ["Ga", 0.3425, 0.6704, 0.5944], ["Ga", 0.3396, 0.1648, 0.5913], ["Ga", 0.4943, 0.4883, 0.5924], ["Ga", 0.6725, 0.8395, 0.5907], ["Ga", 0.506, 0.0016, 0.5904], ["Ga", 0.6776, 0.3398, 0.5922], ["Ga", 0.8257, 0.6643, 0.5949], ["Ga", 0.842, 0.1709, 0.5927], ["N", 0.1748, 0.6687, 0.5801], ["N", 0.3372, 0.9976, 0.5788], ["N", 0.1704, 0.1642, 0.58], ["N", 0.3321, 0.498, 0.5801], ["N", 0.5034, 0.8348, 0.5788], ["N", 0.5058, 0.3315, 0.5784], ["N", 0.6603, 0.6643, 0.5801], ["N", 0.8421, 0.0041, 0.5791], ["N", 0.6749, 0.1687, 0.5791], ["N", 0.8357, 0.5069, 0.5789], ["N", 0.0009, 0.8282, 0.5812], ["N", 0.0046, 0.3405, 0.5812], ["Ga", 0.168, 0.6671, 0.5389], ["Ga", 0.3331, 0.999, 0.5378], ["Ga", 0.1668, 0.1662, 0.5384], ["Ga", 0.333, 0.5001, 0.5385], ["Ga", 0.4995, 0.8327, 0.5377], ["Ga", 0.501, 0.3333, 0.5377], ["Ga", 0.666, 0.6658, 0.5384], ["Ga", 0.835, 0.001, 0.5379], ["Ga", 0.6681, 0.1673, 0.5379], ["Ga", 0.8339, 0.5014, 0.5381], ["Ga", 0.0, 0.8322, 0.5392], ["Ga", 0.0008, 0.335, 0.5389], ["N", 0.0, 0.5, 0.5248], ["N", 0.1667, 0.8333, 0.5248], ["N", 0.0, 0.0, 0.5248], ["N", 0.1667, 0.3333, 0.5248], ["N", 0.3333, 0.6667, 0.5248], ["N", 0.3333, 0.1667, 0.5248], ["N", 0.5, 0.5, 0.5248], ["N", 0.6667, 0.8333, 0.5248], ["N", 0.5, 0.0, 0.5248], ["N", 0.6667, 0.3333, 0.5248], ["N", 0.8333, 0.6667, 0.5248], ["N", 0.8333, 0.1667, 0.5248], ["Ga", 0.0, 0.5, 0.4834], ["Ga", 0.1667, 0.8333, 0.4834], ["Ga", 0.0, 0.0, 0.4834], ["Ga", 0.1667, 0.3333, 0.4834], ["Ga", 0.3333, 0.6667, 0.4834], ["Ga", 0.3333, 0.1667, 0.4834], ["Ga", 0.5, 0.5, 0.4834], ["Ga", 0.6667, 0.8333, 0.4834], ["Ga", 0.5, 0.0, 0.4834], ["Ga", 0.6667, 0.3333, 0.4834], ["Ga", 0.8333, 0.6667, 0.4834], ["Ga", 0.8333, 0.1667, 0.4834], ["N", 0.1667, 0.6667, 0.4699], ["N", 0.3333, 1.0, 0.4699], ["N", 0.1667, 0.1667, 0.4699], ["N", 0.3333, 0.5, 0.4699], ["N", 0.5, 0.8333, 0.4699], ["N", 0.5, 0.3333, 0.4699], ["N", 0.6667, 0.6667, 0.4699], ["N", 0.8333, 1.0, 0.4699], ["N", 0.6667, 0.1667, 0.4699], ["N", 0.8333, 0.5, 0.4699], ["N", 0.0, 0.8333, 0.4699], ["N", 1.0, 0.3333, 0.4699], ["Ga", 0.1667, 0.6667, 0.4285], ["Ga", 0.3333, 1.0, 0.4285], ["Ga", 0.1667, 0.1667, 0.4285], ["Ga", 0.3333, 0.5, 0.4285], ["Ga", 0.5, 0.8333, 0.4285], ["Ga", 0.5, 0.3333, 0.4285], ["Ga", 0.6667, 0.6667, 0.4285], ["Ga", 0.8333, 1.0, 0.4285], ["Ga", 0.6667, 0.1667, 0.4285], ["Ga", 0.8333, 0.5, 0.4285], ["Ga", 0.0, 0.8333, 0.4285], ["Ga", 1.0, 0.3333, 0.4285], ["N", 0.0, 0.5, 0.415], ["N", 0.1667, 0.8333, 0.415], ["N", 0.0, 0.0, 0.415], ["N", 0.1667, 0.3333, 0.415], ["N", 0.3333, 0.6667, 0.415], ["N", 0.3333, 0.1667, 0.415], ["N", 0.5, 0.5, 0.415], ["N", 0.6667, 0.8333, 0.415], ["N", 0.5, 0.0, 0.415], ["N", 0.6667, 0.3333, 0.415], ["N", 0.8333, 0.6667, 0.415], ["N", 0.8333, 0.1667, 0.415], ["Ga", 0.0, 0.5, 0.3736], ["Ga", 0.1667, 0.8333, 0.3736], ["Ga", 0.0, 0.0, 0.3736], ["Ga", 0.1667, 0.3333, 0.3736], ["Ga", 0.3333, 0.6667, 0.3736], ["Ga", 0.3333, 0.1667, 0.3736], ["Ga", 0.5, 0.5, 0.3736], ["Ga", 0.6667, 0.8333, 0.3736], ["Ga", 0.5, 0.0, 0.3736], ["Ga", 0.6667, 0.3333, 0.3736], ["Ga", 0.8333, 0.6667, 0.3736], ["Ga", 0.8333, 0.1667, 0.3736], ["N", 0.1667, 0.6667, 0.3601], ["N", 0.3333, 1.0, 0.3601], ["N", 0.1667, 0.1667, 0.3601], ["N", 0.3333, 0.5, 0.3601], ["N", 0.5, 0.8333, 0.3601], ["N", 0.5, 0.3333, 0.3601], ["N", 0.6667, 0.6667, 0.3601], ["N", 0.8333, 1.0, 0.3601], ["N", 0.6667, 0.1667, 0.3601], ["N", 0.8333, 0.5, 0.3601], ["N", 0.0, 0.8333, 0.3601], ["N", 1.0, 0.3333, 0.3601], ["H", 0.3333, 1.0, 0.3385], ["H", 0.1667, 0.1667, 0.3385], ["H", 0.3333, 0.5, 0.3385], ["H", 0.5, 0.8333, 0.3385], ["H", 0.6667, 0.6667, 0.3385], ["H", 0.6667, 0.1667, 0.3385], ["H", 0.8333, 0.5, 0.3385], ["H", 0.0, 0.8333, 0.3385], ["H", 1.0, 0.3333, 0.3385], ["Ga", 0.997, 0.4999, 0.0017], ["Ga", 0.1675, 0.8348, 0.008], ["Ga", 0.9945, 0.0016, 0.9992], ["Ga", 0.1648, 0.3327, 0.0082], ["Ga", 0.3324, 0.6663, 0.0004], ["Ga", 0.3228, 0.1536, 0.9991], ["Ga", 0.4963, 0.4916, 0.9951], ["Ga", 0.6616, 0.8298, 0.0003], ["Ga", 0.5004, 0.9985, 0.9978], ["Ga", 0.6635, 0.3314, 0.001], ["Ga", 0.831, 0.6672, 0.0022], ["Ga", 0.8276, 0.1649, 0.0007], ["N", 0.1652, 0.6652, 0.0144], ["N", 0.3369, 0.9977, 0.0147], ["N", 0.1609, 0.1638, 0.0142], ["N", 0.3338, 0.4991, 0.013], ["N", 0.4975, 0.8322, 0.0139], ["N", 0.4908, 0.325, 0.0122], ["N", 0.6593, 0.661, 0.0125], ["N", 0.8281, 0.9969, 0.0143], ["N", 0.6616, 0.1639, 0.0138], ["N", 0.8314, 0.4999, 0.0152], ["N", 0.0006, 0.8377, 0.0139], ["N", 0.997, 0.3327, 0.0141], ["Ga", 0.1669, 0.6651, 0.0561], ["Ga", 0.3368, 0.002, 0.0559], ["Ga", 0.1661, 0.1643, 0.0558], ["Ga", 0.3365, 0.502, 0.0553], ["Ga", 0.5005, 0.8345, 0.0548], ["Ga", 0.4989, 0.333, 0.0539], ["Ga", 0.6645, 0.6656, 0.0544], ["Ga", 0.8323, 0.9993, 0.055], ["Ga", 0.6654, 0.166, 0.0549], ["Ga", 0.8325, 0.4995, 0.0557], ["Ga", 0.9984, 0.834, 0.056], ["Ga", 0.9977, 0.3327, 0.0561], ["N", 0.0, 0.5, 0.0684], ["N", 0.1667, 0.8333, 0.0684], ["N", 0.0, 0.0, 0.0684], ["N", 0.1667, 0.3333, 0.0684], ["N", 0.3333, 0.6667, 0.0684], ["N", 0.3333, 0.1667, 0.0684], ["N", 0.5, 0.5, 0.0684], ["N", 0.6667, 0.8333, 0.0684], ["N", 0.5, 0.0, 0.0684], ["N", 0.6667, 0.3333, 0.0684], ["N", 0.8333, 0.6667, 0.0684], ["N", 0.8333, 0.1667, 0.0684], ["Ga", 0.0, 0.5, 0.1098], ["Ga", 0.1667, 0.8333, 0.1098], ["Ga", 0.0, 0.0, 0.1098], ["Ga", 0.1667, 0.3333, 0.1098], ["Ga", 0.3333, 0.6667, 0.1098], ["Ga", 0.3333, 0.1667, 0.1098], ["Ga", 0.5, 0.5, 0.1098], ["Ga", 0.6667, 0.8333, 0.1098], ["Ga", 0.5, 0.0, 0.1098], ["Ga", 0.6667, 0.3333, 0.1098], ["Ga", 0.8333, 0.6667, 0.1098], ["Ga", 0.8333, 0.1667, 0.1098], ["N", 0.1667, 0.6667, 0.1234], ["N", 0.3333, 1.0, 0.1234], ["N", 0.1667, 0.1667, 0.1234], ["N", 0.3333, 0.5, 0.1234], ["N", 0.5, 0.8333, 0.1234], ["N", 0.5, 0.3333, 0.1234], ["N", 0.6667, 0.6667, 0.1234], ["N", 0.8333, 1.0, 0.1234], ["N", 0.6667, 0.1667, 0.1234], ["N", 0.8333, 0.5, 0.1234], ["N", 0.0, 0.8333, 0.1234], ["N", 1.0, 0.3333, 0.1234], ["Ga", 0.1667, 0.6667, 0.1647], ["Ga", 0.3333, 1.0, 0.1647], ["Ga", 0.1667, 0.1667, 0.1647], ["Ga", 0.3333, 0.5, 0.1647], ["Ga", 0.5, 0.8333, 0.1647], ["Ga", 0.5, 0.3333, 0.1647], ["Ga", 0.6667, 0.6667, 0.1647], ["Ga", 0.8333, 1.0, 0.1647], ["Ga", 0.6667, 0.1667, 0.1647], ["Ga", 0.8333, 0.5, 0.1647], ["Ga", 0.0, 0.8333, 0.1647], ["Ga", 1.0, 0.3333, 0.1647], ["N", 0.0, 0.5, 0.1783], ["N", 0.1667, 0.8333, 0.1783], ["N", 0.0, 0.0, 0.1783], ["N", 0.1667, 0.3333, 0.1783], ["N", 0.3333, 0.6667, 0.1783], ["N", 0.3333, 0.1667, 0.1783], ["N", 0.5, 0.5, 0.1783], ["N", 0.6667, 0.8333, 0.1783], ["N", 0.5, 0.0, 0.1783], ["N", 0.6667, 0.3333, 0.1783], ["N", 0.8333, 0.6667, 0.1783], ["N", 0.8333, 0.1667, 0.1783], ["Ga", 0.0, 0.5, 0.2197], ["Ga", 0.1667, 0.8333, 0.2197], ["Ga", 0.0, 0.0, 0.2197], ["Ga", 0.1667, 0.3333, 0.2197], ["Ga", 0.3333, 0.6667, 0.2197], ["Ga", 0.3333, 0.1667, 0.2197], ["Ga", 0.5, 0.5, 0.2197], ["Ga", 0.6667, 0.8333, 0.2197], ["Ga", 0.5, 0.0, 0.2197], ["Ga", 0.6667, 0.3333, 0.2197], ["Ga", 0.8333, 0.6667, 0.2197], ["Ga", 0.8333, 0.1667, 0.2197], ["N", 0.1667, 0.6667, 0.2332], ["N", 0.3333, 1.0, 0.2332], ["N", 0.1667, 0.1667, 0.2332], ["N", 0.3333, 0.5, 0.2332], ["N", 0.5, 0.8333, 0.2332], ["N", 0.5, 0.3333, 0.2332], ["N", 0.6667, 0.6667, 0.2332], ["N", 0.8333, 1.0, 0.2332], ["N", 0.6667, 0.1667, 0.2332], ["N", 0.8333, 0.5, 0.2332], ["N", 0.0, 0.8333, 0.2332], ["N", 1.0, 0.3333, 0.2332], ["H", 0.3333, 1.0, 0.2548], ["H", 0.1667, 0.1667, 0.2548], ["H", 0.3333, 0.5, 0.2548], ["H", 0.5, 0.8333, 0.2548], ["H", 0.6667, 0.6667, 0.2548], ["H", 0.6667, 0.1667, 0.2548], ["H", 0.8333, 0.5, 0.2548], ["H", 0.0, 0.8333, 0.2548], ["H", 1.0, 0.3333, 0.2548], ["O", 0.6999, 0.357, 0.9635], ["O", 0.4668, 0.5404, 0.8002], ["La", 0.0425, 0.8639, 0.9334], ["Al", 0.0067, 0.1436, 0.6467], ["O", 0.4469, 0.7892, 0.9113], ["O", 0.1502, 0.3007, 0.6331], ["La", 0.5332, 0.4045, 0.7707], ["La", 0.4398, 0.7056, 0.766], ["La", 0.1473, 0.5217, 0.9245], ["Al", 0.0853, 0.0335, 0.7023], ["Al", 0.7871, 0.4209, 0.8077], ["O", 0.9517, 0.9867, 0.9613], ["La", 0.7501, 0.9234, 0.7209], ["O", 0.6911, 0.3305, 0.6305], ["O", 0.7441, 0.5534, 0.8018], ["O", 0.6508, 0.8465, 0.9604], ["O", 0.381, 0.7822, 0.8545], ["O", 0.6436, 0.1514, 0.8778], ["O", 0.3609, 0.0439, 0.8465], ["O", 0.7883, 0.0277, 0.9131], ["O", 0.1279, 0.7155, 0.9109], ["La", 0.8808, 0.2223, 0.8585], ["O", 0.5102, 0.1749, 0.6768], ["O", 0.1079, 0.8033, 0.8533], ["Al", 0.5409, 0.1885, 0.6405], ["Al", 0.0299, 0.5699, 0.7085], ["Al", 0.0735, 0.5651, 0.776], ["O", 0.9366, 0.3742, 0.9001], ["O", 0.1992, 0.1443, 0.7997], ["O", 0.939, 0.9847, 0.7671], ["O", 0.152, 0.6983, 0.6858], ["O", 0.541, 0.0291, 0.6312], ["O", 0.8248, 0.1558, 0.9626], ["La", 0.6606, 0.1149, 0.7773], ["La", 0.3223, 0.9076, 0.8873], ["Al", 0.1076, 0.1283, 0.7685], ["O", 0.0018, 0.5521, 0.6316], ["O", 0.643, 0.3486, 0.7318], ["O", 0.8239, 0.3981, 0.8425], ["La", 0.1385, 0.0405, 0.8481], ["La", 0.6437, 0.6551, 0.8342], ["Al", 0.6865, 0.0141, 0.6449], ["O", 0.3752, 0.4666, 0.7437], ["O", 0.4815, 0.4655, 0.9572], ["O", 0.9469, 0.0479, 0.8663], ["O", 0.4957, 0.9822, 0.9589], ["O", 0.5212, 0.7282, 0.7157], ["O", 0.3773, 0.1598, 0.6293], ["La", 0.8954, 0.746, 0.7728], ["La", 0.5454, 0.2705, 0.8564], ["O", 0.8549, 0.1524, 0.6343], ["O", 0.0592, 0.1611, 0.6828], ["La", 0.6342, 0.5693, 0.9136], ["O", 0.9243, 0.8789, 0.7031], ["O", 0.2066, 0.0101, 0.6833], ["O", 0.2293, 0.3703, 0.9106], ["O", 0.7872, 0.6707, 0.6331], ["La", 0.9334, 0.5889, 0.8738], ["La", 0.326, 0.2407, 0.9283], ["O", 0.8146, 0.5214, 0.9172], ["Al", 0.7051, 0.517, 0.7167], ["O", 0.2012, 0.0257, 0.9021], ["O", 0.657, 0.8171, 0.8706], ["O", 0.8078, 0.0988, 0.8107], ["La", 0.2773, 0.8337, 0.8159], ["La", 0.341, 0.9148, 0.6698], ["Al", 0.8154, 0.9249, 0.888], ["O", 0.1616, 0.134, 0.7331], ["O", 0.671, 0.8791, 0.7716], ["O", 0.7744, 0.139, 0.734], ["O", 0.99, 0.4049, 0.6938], ["La", 0.227, 0.3878, 0.8101], ["La", 0.9843, 0.7632, 0.6593], ["La", 0.7376, 0.2528, 0.6981], ["O", 0.2466, 0.0753, 0.9651], ["O", 0.6949, 0.542, 0.8674], ["O", 0.0944, 0.2814, 0.7707], ["Al", 0.4834, 0.8239, 0.9472], ["O", 0.1083, 0.5592, 0.7399], ["O", 0.6756, 0.8675, 0.6296], ["O", 0.3179, 0.2861, 0.857], ["O", 0.8548, 0.6693, 0.9641], ["O", 0.3375, 0.6755, 0.9622], ["O", 0.3119, 0.467, 0.6875], ["O", 0.4428, 0.9117, 0.78], ["O", 0.0053, 0.9965, 0.6333], ["Al", 0.4528, 0.5478, 0.7117], ["O", 0.2271, 0.5937, 0.794], ["O", 0.0784, 0.724, 0.7844], ["O", 0.4628, 0.4517, 0.6312], ["O", 0.8409, 0.8404, 0.814], ["O", 0.1352, 0.3903, 0.8541], ["Al", 0.8105, 0.0026, 0.9482], ["O", 0.5309, 0.3078, 0.9066], ["La", 0.7127, 0.2241, 0.9224], ["Al", 0.8457, 0.5148, 0.9525], ["Al", 0.2749, 0.4002, 0.8745], ["O", 0.6138, 0.2769, 0.8014], ["O", 0.8521, 0.8055, 0.9059], ["Al", 0.4785, 0.742, 0.8775], ["La", 0.1565, 0.5143, 0.6538], ["O", 0.694, 0.6112, 0.7457], ["O", 0.4324, 0.5651, 0.8755], ["O", 0.574, 0.5113, 0.6937], ["O", 0.1937, 0.8472, 0.633], ["O", 0.37, 0.6764, 0.6337], ["O", 0.9109, 0.4255, 0.7849], ["Al", 0.8186, 0.9627, 0.7946], ["La", 0.3383, 0.2752, 0.666], ["O", 0.8743, 0.5752, 0.7044], ["La", 0.5757, 0.6564, 0.6521], ["La", 0.1243, 0.3433, 0.7248], ["O", 0.6728, 0.0134, 0.6812], ["O", 0.9963, 0.5088, 0.9629]]}, "structure_after_r2scan": {"lattice_angstrom": [[9.567, 5.524, 0.0], [-9.567, 5.524, 0.0], [0.0, 0.0, 47.294]], "sites_fractional": [["Ga", 0.0001, 0.5105, 0.5938], ["Ga", 0.1728, 0.8333, 0.5945], ["Ga", 0.004, 0.9964, 0.594], ["Ga", 0.1693, 0.3309, 0.5929], ["Ga", 0.3419, 0.6709, 0.5943], ["Ga", 0.3398, 0.1655, 0.5915], ["Ga", 0.4949, 0.4894, 0.5925], ["Ga", 0.6726, 0.84, 0.5909], ["Ga", 0.5057, 0.002, 0.5908], ["Ga", 0.6773, 0.3403, 0.5918], ["Ga", 0.8264, 0.6653, 0.595], ["Ga", 0.8415, 0.1711, 0.5927], ["N", 0.1748, 0.6696, 0.5799], ["N", 0.3373, 0.9981, 0.5789], ["N", 0.1711, 0.165, 0.5798], ["N", 0.3326, 0.4989, 0.5798], ["N", 0.5036, 0.8359, 0.5787], ["N", 0.5056, 0.3322, 0.5782], ["N", 0.6607, 0.6652, 0.58], ["N", 0.842, 0.0046, 0.579], ["N", 0.6746, 0.1688, 0.579], ["N", 0.8359, 0.5077, 0.5787], ["N", 0.001, 0.8293, 0.581], ["N", 0.0042, 0.34, 0.5807], ["Ga", 0.1682, 0.6675, 0.539], ["Ga", 0.3331, 0.999, 0.5381], ["Ga", 0.1669, 0.1663, 0.5385], ["Ga", 0.333, 0.5002, 0.5387], ["Ga", 0.4996, 0.833, 0.5379], ["Ga", 0.5009, 0.3335, 0.5378], ["Ga", 0.666, 0.6659, 0.5386], ["Ga", 0.835, 0.0011, 0.5381], ["Ga", 0.6681, 0.1672, 0.538], ["Ga", 0.834, 0.5017, 0.5382], ["Ga", 0.0, 0.8322, 0.5394], ["Ga", 0.0007, 0.3349, 0.5389], ["N", 0.0, 0.5, 0.5248], ["N", 0.1667, 0.8333, 0.5248], ["N", 0.0, 0.0, 0.5248], ["N", 0.1667, 0.3333, 0.5248], ["N", 0.3333, 0.6667, 0.5248], ["N", 0.3333, 0.1667, 0.5248], ["N", 0.5, 0.5, 0.5248], ["N", 0.6667, 0.8333, 0.5248], ["N", 0.5, 0.0, 0.5248], ["N", 0.6667, 0.3333, 0.5248], ["N", 0.8333, 0.6667, 0.5248], ["N", 0.8333, 0.1667, 0.5248], ["Ga", 0.0, 0.5, 0.4834], ["Ga", 0.1667, 0.8333, 0.4834], ["Ga", 0.0, 0.0, 0.4834], ["Ga", 0.1667, 0.3333, 0.4834], ["Ga", 0.3333, 0.6667, 0.4834], ["Ga", 0.3333, 0.1667, 0.4834], ["Ga", 0.5, 0.5, 0.4834], ["Ga", 0.6667, 0.8333, 0.4834], ["Ga", 0.5, 0.0, 0.4834], ["Ga", 0.6667, 0.3333, 0.4834], ["Ga", 0.8333, 0.6667, 0.4834], ["Ga", 0.8333, 0.1667, 0.4834], ["N", 0.1667, 0.6667, 0.4699], ["N", 0.3333, 1.0, 0.4699], ["N", 0.1667, 0.1667, 0.4699], ["N", 0.3333, 0.5, 0.4699], ["N", 0.5, 0.8333, 0.4699], ["N", 0.5, 0.3333, 0.4699], ["N", 0.6667, 0.6667, 0.4699], ["N", 0.8333, 1.0, 0.4699], ["N", 0.6667, 0.1667, 0.4699], ["N", 0.8333, 0.5, 0.4699], ["N", 0.0, 0.8333, 0.4699], ["N", 1.0, 0.3333, 0.4699], ["Ga", 0.1667, 0.6667, 0.4285], ["Ga", 0.3333, 1.0, 0.4285], ["Ga", 0.1667, 0.1667, 0.4285], ["Ga", 0.3333, 0.5, 0.4285], ["Ga", 0.5, 0.8333, 0.4285], ["Ga", 0.5, 0.3333, 0.4285], ["Ga", 0.6667, 0.6667, 0.4285], ["Ga", 0.8333, 1.0, 0.4285], ["Ga", 0.6667, 0.1667, 0.4285], ["Ga", 0.8333, 0.5, 0.4285], ["Ga", 0.0, 0.8333, 0.4285], ["Ga", 1.0, 0.3333, 0.4285], ["N", 0.0, 0.5, 0.415], ["N", 0.1667, 0.8333, 0.415], ["N", 0.0, 0.0, 0.415], ["N", 0.1667, 0.3333, 0.415], ["N", 0.3333, 0.6667, 0.415], ["N", 0.3333, 0.1667, 0.415], ["N", 0.5, 0.5, 0.415], ["N", 0.6667, 0.8333, 0.415], ["N", 0.5, 0.0, 0.415], ["N", 0.6667, 0.3333, 0.415], ["N", 0.8333, 0.6667, 0.415], ["N", 0.8333, 0.1667, 0.415], ["Ga", 0.0, 0.5, 0.3736], ["Ga", 0.1667, 0.8333, 0.3736], ["Ga", 0.0, 0.0, 0.3736], ["Ga", 0.1667, 0.3333, 0.3736], ["Ga", 0.3333, 0.6667, 0.3736], ["Ga", 0.3333, 0.1667, 0.3736], ["Ga", 0.5, 0.5, 0.3736], ["Ga", 0.6667, 0.8333, 0.3736], ["Ga", 0.5, 0.0, 0.3736], ["Ga", 0.6667, 0.3333, 0.3736], ["Ga", 0.8333, 0.6667, 0.3736], ["Ga", 0.8333, 0.1667, 0.3736], ["N", 0.1667, 0.6667, 0.3601], ["N", 0.3333, 1.0, 0.3601], ["N", 0.1667, 0.1667, 0.3601], ["N", 0.3333, 0.5, 0.3601], ["N", 0.5, 0.8333, 0.3601], ["N", 0.5, 0.3333, 0.3601], ["N", 0.6667, 0.6667, 0.3601], ["N", 0.8333, 1.0, 0.3601], ["N", 0.6667, 0.1667, 0.3601], ["N", 0.8333, 0.5, 0.3601], ["N", 0.0, 0.8333, 0.3601], ["N", 1.0, 0.3333, 0.3601], ["H", 0.3333, 1.0, 0.3385], ["H", 0.1667, 0.1667, 0.3385], ["H", 0.3333, 0.5, 0.3385], ["H", 0.5, 0.8333, 0.3385], ["H", 0.6667, 0.6667, 0.3385], ["H", 0.6667, 0.1667, 0.3385], ["H", 0.8333, 0.5, 0.3385], ["H", 0.0, 0.8333, 0.3385], ["H", 1.0, 0.3333, 0.3385], ["Ga", 0.9968, 0.5013, 0.0012], ["Ga", 0.1682, 0.8374, 0.0065], ["Ga", 0.9947, 0.0021, 0.9984], ["Ga", 0.165, 0.3337, 0.0076], ["Ga", 0.3321, 0.6669, 0.0002], ["Ga", 0.3225, 0.1532, 0.9989], ["Ga", 0.4955, 0.4913, 0.9948], ["Ga", 0.6615, 0.8305, 1.0], ["Ga", 0.4999, 0.9987, 0.9978], ["Ga", 0.6635, 0.332, 0.0008], ["Ga", 0.8309, 0.668, 0.0018], ["Ga", 0.8276, 0.1657, 0.0002], ["N", 0.1651, 0.6672, 0.0141], ["N", 0.3374, 0.9985, 0.0148], ["N", 0.1608, 0.1647, 0.0139], ["N", 0.3339, 0.5001, 0.0131], ["N", 0.4977, 0.8326, 0.014], ["N", 0.4906, 0.3251, 0.0123], ["N", 0.6592, 0.6617, 0.0124], ["N", 0.8284, 0.9977, 0.0141], ["N", 0.662, 0.1645, 0.0138], ["N", 0.8315, 0.5008, 0.0152], ["N", 0.0007, 0.8387, 0.0138], ["N", 0.9972, 0.3339, 0.0139], ["Ga", 0.1669, 0.6658, 0.0556], ["Ga", 0.3366, 0.0016, 0.0556], ["Ga", 0.166, 0.1644, 0.0554], ["Ga", 0.3365, 0.5021, 0.055], ["Ga", 0.5006, 0.8347, 0.0546], ["Ga", 0.4988, 0.3328, 0.0536], ["Ga", 0.6644, 0.6657, 0.054], ["Ga", 0.8322, 0.9993, 0.0546], ["Ga", 0.6652, 0.166, 0.0545], ["Ga", 0.8325, 0.4997, 0.0555], ["Ga", 0.9987, 0.8342, 0.0554], ["Ga", 0.9976, 0.3328, 0.0557], ["N", 0.0, 0.5, 0.0684], ["N", 0.1667, 0.8333, 0.0684], ["N", 0.0, 0.0, 0.0684], ["N", 0.1667, 0.3333, 0.0684], ["N", 0.3333, 0.6667, 0.0684], ["N", 0.3333, 0.1667, 0.0684], ["N", 0.5, 0.5, 0.0684], ["N", 0.6667, 0.8333, 0.0684], ["N", 0.5, 0.0, 0.0684], ["N", 0.6667, 0.3333, 0.0684], ["N", 0.8333, 0.6667, 0.0684], ["N", 0.8333, 0.1667, 0.0684], ["Ga", 0.0, 0.5, 0.1098], ["Ga", 0.1667, 0.8333, 0.1098], ["Ga", 0.0, 0.0, 0.1098], ["Ga", 0.1667, 0.3333, 0.1098], ["Ga", 0.3333, 0.6667, 0.1098], ["Ga", 0.3333, 0.1667, 0.1098], ["Ga", 0.5, 0.5, 0.1098], ["Ga", 0.6667, 0.8333, 0.1098], ["Ga", 0.5, 0.0, 0.1098], ["Ga", 0.6667, 0.3333, 0.1098], ["Ga", 0.8333, 0.6667, 0.1098], ["Ga", 0.8333, 0.1667, 0.1098], ["N", 0.1667, 0.6667, 0.1234], ["N", 0.3333, 1.0, 0.1234], ["N", 0.1667, 0.1667, 0.1234], ["N", 0.3333, 0.5, 0.1234], ["N", 0.5, 0.8333, 0.1234], ["N", 0.5, 0.3333, 0.1234], ["N", 0.6667, 0.6667, 0.1234], ["N", 0.8333, 1.0, 0.1234], ["N", 0.6667, 0.1667, 0.1234], ["N", 0.8333, 0.5, 0.1234], ["N", 0.0, 0.8333, 0.1234], ["N", 1.0, 0.3333, 0.1234], ["Ga", 0.1667, 0.6667, 0.1647], ["Ga", 0.3333, 1.0, 0.1647], ["Ga", 0.1667, 0.1667, 0.1647], ["Ga", 0.3333, 0.5, 0.1647], ["Ga", 0.5, 0.8333, 0.1647], ["Ga", 0.5, 0.3333, 0.1647], ["Ga", 0.6667, 0.6667, 0.1647], ["Ga", 0.8333, 1.0, 0.1647], ["Ga", 0.6667, 0.1667, 0.1647], ["Ga", 0.8333, 0.5, 0.1647], ["Ga", 0.0, 0.8333, 0.1647], ["Ga", 1.0, 0.3333, 0.1647], ["N", 0.0, 0.5, 0.1783], ["N", 0.1667, 0.8333, 0.1783], ["N", 0.0, 0.0, 0.1783], ["N", 0.1667, 0.3333, 0.1783], ["N", 0.3333, 0.6667, 0.1783], ["N", 0.3333, 0.1667, 0.1783], ["N", 0.5, 0.5, 0.1783], ["N", 0.6667, 0.8333, 0.1783], ["N", 0.5, 0.0, 0.1783], ["N", 0.6667, 0.3333, 0.1783], ["N", 0.8333, 0.6667, 0.1783], ["N", 0.8333, 0.1667, 0.1783], ["Ga", 0.0, 0.5, 0.2197], ["Ga", 0.1667, 0.8333, 0.2197], ["Ga", 0.0, 0.0, 0.2197], ["Ga", 0.1667, 0.3333, 0.2197], ["Ga", 0.3333, 0.6667, 0.2197], ["Ga", 0.3333, 0.1667, 0.2197], ["Ga", 0.5, 0.5, 0.2197], ["Ga", 0.6667, 0.8333, 0.2197], ["Ga", 0.5, 0.0, 0.2197], ["Ga", 0.6667, 0.3333, 0.2197], ["Ga", 0.8333, 0.6667, 0.2197], ["Ga", 0.8333, 0.1667, 0.2197], ["N", 0.1667, 0.6667, 0.2332], ["N", 0.3333, 1.0, 0.2332], ["N", 0.1667, 0.1667, 0.2332], ["N", 0.3333, 0.5, 0.2332], ["N", 0.5, 0.8333, 0.2332], ["N", 0.5, 0.3333, 0.2332], ["N", 0.6667, 0.6667, 0.2332], ["N", 0.8333, 1.0, 0.2332], ["N", 0.6667, 0.1667, 0.2332], ["N", 0.8333, 0.5, 0.2332], ["N", 0.0, 0.8333, 0.2332], ["N", 1.0, 0.3333, 0.2332], ["H", 0.3333, 1.0, 0.2548], ["H", 0.1667, 0.1667, 0.2548], ["H", 0.3333, 0.5, 0.2548], ["H", 0.5, 0.8333, 0.2548], ["H", 0.6667, 0.6667, 0.2548], ["H", 0.6667, 0.1667, 0.2548], ["H", 0.8333, 0.5, 0.2548], ["H", 0.0, 0.8333, 0.2548], ["H", 1.0, 0.3333, 0.2548], ["O", 0.6987, 0.3582, 0.9635], ["O", 0.4658, 0.5417, 0.8003], ["La", 0.0374, 0.8606, 0.9325], ["Al", 0.0077, 0.147, 0.6465], ["O", 0.4455, 0.7889, 0.9113], ["O", 0.1499, 0.3033, 0.6324], ["La", 0.5338, 0.406, 0.7709], ["La", 0.4373, 0.7031, 0.7667], ["La", 0.1465, 0.524, 0.9239], ["Al", 0.0819, 0.0365, 0.7019], ["Al", 0.7877, 0.4234, 0.807], ["O", 0.9504, 0.9887, 0.9608], ["La", 0.7465, 0.9211, 0.7227], ["O", 0.6911, 0.3333, 0.6299], ["O", 0.742, 0.5545, 0.8019], ["O", 0.6495, 0.8479, 0.9604], ["O", 0.3754, 0.7784, 0.855], ["O", 0.6452, 0.1558, 0.8773], ["O", 0.3588, 0.0425, 0.8461], ["O", 0.784, 0.027, 0.9129], ["O", 0.1248, 0.7161, 0.9104], ["La", 0.8834, 0.225, 0.8589], ["O", 0.5105, 0.1767, 0.6769], ["O", 0.1029, 0.8041, 0.8527], ["Al", 0.5434, 0.1916, 0.6409], ["Al", 0.0321, 0.574, 0.7089], ["Al", 0.0748, 0.5685, 0.7752], ["O", 0.9374, 0.3786, 0.9004], ["O", 0.1979, 0.1449, 0.7991], ["O", 0.9366, 0.9856, 0.7671], ["O", 0.1528, 0.7003, 0.6855], ["O", 0.5429, 0.0317, 0.6313], ["O", 0.8237, 0.1575, 0.9623], ["La", 0.6555, 0.1077, 0.7797], ["La", 0.321, 0.9089, 0.887], ["Al", 0.1055, 0.1296, 0.7682], ["O", 0.0032, 0.55, 0.6311], ["O", 0.6425, 0.3555, 0.7314], ["O", 0.8307, 0.4024, 0.8414], ["La", 0.1318, 0.037, 0.8473], ["La", 0.6458, 0.6593, 0.8339], ["Al", 0.6874, 0.0154, 0.6454], ["O", 0.3764, 0.4656, 0.743], ["O", 0.4744, 0.4611, 0.9573], ["O", 0.9443, 0.0476, 0.8665], ["O", 0.4916, 0.9802, 0.9591], ["O", 0.519, 0.7307, 0.716], ["O", 0.3797, 0.1621, 0.6293], ["La", 0.8957, 0.7479, 0.7735], ["La", 0.542, 0.2704, 0.8557], ["O", 0.8545, 0.1527, 0.6338], ["O", 0.0639, 0.1686, 0.6822], ["La", 0.6278, 0.5646, 0.9127], ["O", 0.9196, 0.8837, 0.7013], ["O", 0.203, 0.0117, 0.6828], ["O", 0.228, 0.3699, 0.9107], ["O", 0.7897, 0.6751, 0.6328], ["La", 0.9305, 0.5904, 0.8733], ["La", 0.3201, 0.2357, 0.9281], ["O", 0.8097, 0.5196, 0.9171], ["Al", 0.7093, 0.5256, 0.7172], ["O", 0.1966, 0.0236, 0.9021], ["O", 0.6538, 0.82, 0.8698], ["O", 0.8154, 0.1031, 0.8116], ["La", 0.2739, 0.8316, 0.8162], ["La", 0.3401, 0.9184, 0.6701], ["Al", 0.8112, 0.9246, 0.8879], ["O", 0.1576, 0.1349, 0.7327], ["O", 0.6705, 0.8755, 0.7745], ["O", 0.7618, 0.1318, 0.7356], ["O", 0.9878, 0.4079, 0.6941], ["La", 0.2256, 0.3865, 0.8105], ["La", 0.9835, 0.7669, 0.6604], ["La", 0.7348, 0.2517, 0.7004], ["O", 0.2425, 0.0684, 0.9655], ["O", 0.6894, 0.5384, 0.8668], ["O", 0.0931, 0.2829, 0.7703], ["Al", 0.4818, 0.8236, 0.9471], ["O", 0.1161, 0.5644, 0.7394], ["O", 0.6735, 0.8685, 0.6295], ["O", 0.3156, 0.285, 0.857], ["O", 0.8531, 0.67, 0.9639], ["O", 0.3369, 0.675, 0.9621], ["O", 0.3194, 0.473, 0.6866], ["O", 0.4377, 0.9089, 0.7803], ["O", 0.0054, 0.9997, 0.6329], ["Al", 0.4565, 0.5519, 0.7119], ["O", 0.2238, 0.592, 0.7941], ["O", 0.0829, 0.7294, 0.7827], ["O", 0.4645, 0.4546, 0.6309], ["O", 0.853, 0.8477, 0.8156], ["O", 0.1361, 0.3913, 0.8544], ["Al", 0.8089, 0.0044, 0.948], ["O", 0.5238, 0.3014, 0.9066], ["La", 0.7112, 0.2278, 0.9215], ["Al", 0.8437, 0.5155, 0.9523], ["Al", 0.2746, 0.3997, 0.8747], ["O", 0.6141, 0.2787, 0.8013], ["O", 0.8463, 0.8033, 0.9053], ["Al", 0.4758, 0.7409, 0.8776], ["La", 0.1567, 0.5151, 0.6546], ["O", 0.6943, 0.6196, 0.7456], ["O", 0.4324, 0.5648, 0.8757], ["O", 0.5807, 0.5206, 0.6936], ["O", 0.1921, 0.8492, 0.633], ["O", 0.3686, 0.6759, 0.6332], ["O", 0.9082, 0.4332, 0.7828], ["Al", 0.8233, 0.9648, 0.796], ["La", 0.3402, 0.2767, 0.6665], ["O", 0.8797, 0.5855, 0.7052], ["La", 0.575, 0.6576, 0.6527], ["La", 0.1282, 0.3481, 0.7249], ["O", 0.6743, 0.014, 0.6815], ["O", 0.9951, 0.5106, 0.9626]]}, "definitions": "The barrier for holes is the channel's valence edge less the insulator's, and that for electrons is the insulator's conduction edge less the channel's. By our own rule, the glass's valence edge passes over one filled level for every 20 anions, which in oxides usually puts it 0.2 to 0.7 eV under the highest, and with nitrogen can put it further. Its conduction edge passes over up to as many empty levels that are spread over fewer than ten atoms.", "run_times": ["r²SCAN and HSE06 on the channel's crystal (4 atoms): 11 s on 16 vCPUs (Intel Xeon).", "melt, quench and vibrations of the glass with PET-MAD, 6 runs (100 atoms): 806 to 864 s each on 4 vCPUs (Intel Xeon).", "r²SCAN relaxation of the glass in the DFT code, 6 runs (100 atoms): 93 to 363 s each on 16 vCPUs (AMD EPYC, Intel Xeon).", "levels of the glass in the DFT code, once with HSE06 and twice with dielectric-dependent PBE0, 6 runs (100 atoms): 216 to 385 s each on 16 vCPUs (AMD EPYC).", "melt and quench of the insulator on the channel with PET-MAD, 10 runs (282 atoms): 1,189 to 6,987 s each on 16 vCPUs (AMD EPYC).", "r²SCAN relaxation of the stack in the DFT code, 10 runs (372 atoms): 440 to 746 s each on 16 vCPUs (AMD EPYC, Intel Xeon)."]}